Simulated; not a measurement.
{"formula": "LaIrGe2", "space_group": "Immm", "property": "relaxed structure and formation energy", "method": {"name": "r²SCAN", "program": "dft", "known_error": "On alloys and other crystals with few anions or none in our tests, it missed measured formation enthalpies by 0.05 eV per atom and volumes by 1.5% on average. Its competing phases and elements may have used any of our builds. Put on one zero, their energies agreed within 0.13 meV per atom in nine of ten, but about one magnetic run in fifty ended in another state."}, "notes": ["A learned potential took the relaxation's first steps, and DFT finished it. No distortion of lower symmetry was looked for, except any that an order of spins or orbitals brings, so the crystal may be unstable against one.", "The values with spin–orbit coupling rest on a further run, with no atom moved. All the others leave it out.", "The hull is built from a list of measured and predicted phases of these elements, in the same method. Most of those were relaxed by a learned potential and then loosely by DFT, which in a few left the potential's cell as it was.", "In our tests the cohesive energies of 22 transition metals missed by 0.4 eV per atom on average, and a compound carries its elements' errors in proportion.", "The states at the Fermi level are averaged over about 0.1 eV.", "A label such as La1 counts that element's sites, in the structure's order.", "The formation energy is relative to double hcp La, fcc Ir and diamond Ge."], "structure": {"cell": {"a": 4.455, "b": 9.033, "c": 16.316}, "sites": [["La", "4g", 0, 0.2418, 0], ["La", "4i", 0, 0, 0.2082], ["Ir", "8l", 0, 0.2461, 0.3533], ["Ge", "4i", 0, 0, 0.4216], ["Ge", "4j", 0.5, 0, 0.0775], ["Ge", "8l", 0, 0.3442, 0.198]], "relaxed_in": "r²SCAN", "before_relaxation": {"source": "a calculated one from the Alexandria database", "space_group": "Immm", "cell": {"a": 4.459, "b": 9.088, "c": 16.417}, "sites": [["La", "4g", 0, 0.2424, 0], ["La", "4i", 0, 0, 0.2077], ["Ir", "8l", 0, 0.2476, 0.3536], ["Ge", "4i", 0, 0, 0.4212], ["Ge", "4j", 0.5, 0, 0.0774], ["Ge", "8l", 0, 0.3452, 0.1984]]}}, "values": {"formation_energy_eV_per_atom": -0.868, "energy_above_hull_meV_per_atom": 28, "cohesive_energy_eV_per_atom": 5.57, "band_gap_eV": 0.0, "states_at_fermi_level_per_eV_per_atom": 0.42, "unenhanced_sommerfeld_coefficient_mJ_per_K2_per_mol_of_atoms": 0.99, "density_g_per_cm3": 9.64, "volume_Å3_per_atom": 20.52, "magnetic_order": "none", "formation_energy_with_spin_orbit_eV_per_atom": -0.865, "band_gap_with_spin_orbit_eV": 0.0, "states_at_fermi_level_with_spin_orbit_per_eV_per_atom": 0.44, "dimensions_of_bonding": 3, "is_polar": false, "nearest_neighbours_Å": {"Ir–Ge": 2.49, "Ge–Ge": 2.53, "La–Ge": 3.05, "La–Ir": 3.25}, "neighbours": {"La1": "4 Ir at 3.27 Å, 10 Ge (2 at 3.36, 4 at 3.37 and 4 at 3.47 Å) and 2 La at 4.04 Å", "La2": "9 Ge at 3.05 to 3.48 Å, 6 Ir (2 at 3.25 and 4 at 3.35 Å) and 2 La at 4.04 Å", "Ir": "5 Ge at 2.49 to 2.69 Å and 5 La (1 at 3.25, 2 at 3.27 and 2 at 3.35 Å)", "Ge1": "2 Ir at 2.49 Å, 1 Ge at 2.56 Å and 5 La (4 at 3.47 and 1 at 3.48 Å) [4 more Ge at 3.28 Å]", "Ge2": "1 Ge at 2.53 Å, 2 Ir at 2.56 Å and 6 La (2 at 3.08 and 4 at 3.37 Å)", "Ge3": "3 Ir (2 at 2.52 and 1 at 2.69 Å), 1 Ge at 2.81 Å and 4 La (2 at 3.05, 1 at 3.11 and 1 at 3.36 Å) [4 more Ge at 3.28 Å]"}, "lowest_mixture_of_other_formulas": [{"formula": "La2Ir3Ge5", "space_group": "Ibam", "share_of_atoms": 0.625, "formation_energy_eV_per_atom": -0.833, "structure_is_from": "the Materials Project"}, {"formula": "La2IrGe3", "space_group": "P6/mmm", "share_of_atoms": 0.375, "formation_energy_eV_per_atom": -0.936, "structure_is_by_analogy": true}], "energy_above_that_mixture_meV_per_atom": 4}, "notes_on_the_results": {"notes": ["The crystal lies 28 meV per atom above another structure of this formula, one built by analogy with a form of LaRhGe₂, in space group Cmcm. That structure has a formation energy of −0.896 eV per atom and 20.8 Å³ per atom, and is listed with 8 atoms in its primitive cell. On its own mesh of k-points, that structure's gap is zero in r²SCAN.", "The relaxed crystal is itself among the listed phases, one built by analogy with a form of PrIrGe₂.", "No lower state came from starting with parallel or opposed spins."]}, "run_times": {"relaxation_and_ground_state": ["The learned potential PET-MAD, first guess at the structure, which DFT may not use (16 atoms): 10 s on 4 vCPUs (AMD EPYC).", "r²SCAN single point, 3 runs (16 atoms): from 26 s (144 k-points, light settings) to 53 s (45 k-points, spin-polarised) on 4 vCPUs (Intel Xeon), summing to 1.9 min.", "r²SCAN single point, 9 runs: from 10 s (16 atoms, 120 k-points, spin-polarised, light settings) to 34 s (32 atoms, 72 k-points, spin-polarised, light settings) on 16 vCPUs, summing to 3.1 min.", "r²SCAN relaxation, 2 runs (16 atoms): 29 s (135 k-points, 7 steps) and 41 s (288 k-points, 6 steps) on 16 vCPUs (Intel Xeon).", "r²SCAN single point with band energies (16 atoms, 135 k-points, bands at 123 k-points): 22 s on 16 vCPUs (Intel Xeon).", "r²SCAN single point with density of states (16 atoms, 80 k-points, 640-point k-mesh for the density of states): 23 s on 16 vCPUs (Intel Xeon).", "r²SCAN+SOC single point with density of states (16 atoms, 80 k-points, 640-point k-mesh for the density of states): 2.0 min on 16 vCPUs (Intel Xeon).", "Together these used 2.0 vCPU-hours."]}}